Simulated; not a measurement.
{"formula": "Ca3CoRhO6", "space_group": "P-1", "property": "magnetic ground state among collinear orders", "method": {"name": "r²SCAN+U (U = 2.3 eV on Co)", "program": "dft", "known_error": "On oxides and halides with a U in our tests, it told rightly whether a magnet has a net moment or is an antiferromagnet in 158 of 184, missed measured ordered moments by 0.3 μB on average, and gave an order to 10 of 11 that really have none. Its competing phases and elements may have used any of our builds. Put on one zero, their energies agreed within 0.13 meV per atom in nine of ten, but about one magnetic run in fifty ended in another state."}, "notes": ["The moments are spins alone, and a site's is that within a sphere whose radius is about 0.4 of its atom's shortest bond. That holds only a third to three quarters of a 4d or 5d ion's spin.", "A label such as Rh2 counts that element's sites, in the structure's order.", "With a U, an order of the d orbitals can distort a crystal far more than it really does."], "caution": "Some of these results are doubtful; see the notes after them.", "values": {"magnetic_order": "antiferromagnetic", "kind_of_order_is_decided_in_this_method": false, "net_moment_μB_per_formula_unit": 0.0, "site_moments_μB": {"Co": [2.65, -2.65], "Rh2": [0.49, -0.49], "Rh1": [0.48, -0.48], "O1": [0.07, -0.07], "O2": [0.08, -0.08], "O4": [0.1, -0.1], "O6": [0.07, -0.07], "O5": [0.1, -0.1], "O3": [0.1, -0.1]}, "list_of_orders": [{"order": "the ground state's order (spins opposed in none of the Co–Rh pairs at 2.69 Å and 3/4 at 5.34 Å)", "energy_meV_per_magnetic_atom": -0.5}, {"order": "parallel spins", "energy_meV_per_magnetic_atom": 0}, {"order": "spins opposed in none of the Co–Rh pairs at 2.69 Å and half at 5.34 Å", "energy_meV_per_magnetic_atom": 0.0}, {"order": "spins opposed in 1/4 of the Co–Rh pairs at 2.69 Å and 1/4 at 5.34 Å", "energy_meV_per_magnetic_atom": 15.3}]}, "measured": ["Measured on Ca3CoRhO6 (R-3c): saturation moment per atom 0.3636 μB (in a saturating field, field-induced saturation magnetisation)."], "structure": {"cell": {"a": 6.339, "b": 6.419, "c": 6.425, "alpha": 91.47, "beta": 91.88, "gamma": 91.81}, "sites": [["Ca", "2i", 0.1174, 0.385, 0.7482], ["Ca", "2i", 0.2503, 0.8861, 0.6136], ["Ca", "2i", 0.383, 0.7523, 0.1144], ["Co", "2i", 0.2489, 0.2571, 0.2446], ["Rh", "1a", 0, 0, 0], ["Rh", "1h", 0.5, 0.5, 0.5], ["O", "2i", 0.0376, 0.7015, 0.9084], ["O", "2i", 0.0896, 0.9581, 0.2945], ["O", "2i", 0.2039, 0.5509, 0.4152], ["O", "2i", 0.2954, 0.0846, 0.9482], ["O", "2i", 0.4114, 0.2058, 0.5439], ["O", "2i", 0.4631, 0.592, 0.7981]], "relaxed_in": "r²SCAN+U (U = 2.3 eV on Co)", "starting_structure": "a calculated one from the Materials Project"}, "ground_state": {"method": "r²SCAN+U", "program": "dft", "energy_above_hull_meV_per_atom": 20}, "notes_on_the_results": {"notes": ["By their coarse meshes of k-points, the list's energies can be several meV off.", "In r²SCAN the crystal comes out ferromagnetic instead.", "The crystal's structure is within 0.1 Å of space group C2/c.", "The crystal's relaxation began in space group R-3c with 22 atoms in the primitive cell, and didn't keep that symmetry.", "The magnetic order is undecided, since the lowest states are too close to rank with confidence. One of them has a net moment of 4.0 μB per formula unit, and the values are for another. Spins are parallel out to 2.69 Å, and opposed in all of the Co–Rh1 pairs at 5.33 Å and in half of the Co–Rh2 pairs at 5.34 Å. The spins form alternating (1 −1 0) layers, 4.6 Å apart.", "This is the lowest state found from 19 collinear starts. The list's distances and energies, per Co or Rh atom, are from rougher runs with fewer k-points, on the structure relaxed from parallel spins. With the two compared states relaxed and with the full k-points, this state lies 0.5 meV per Co or Rh atom below parallel spins. The list leaves out further states, from +15.6 up.", "The electrons with a U may settle in several states, and this is the lowest that a search found in this cell. The orbitals with a U have less symmetry than the starting structure, and the atoms were free to follow. A run that starts from free atoms' orbitals, with high parallel spins, ends instead in a metal. That lies 63 meV per atom above the lowest state that a search of the orbitals finds, with both on a starting guess that a learned potential had relaxed and DFT hadn't.", "The crystal has moments on Rh, which has no U, and in our tests on such compounds the gap in r²SCAN+U was typically a third of HSE06's.", "The ground state leaves out spin–orbit coupling, which is strong on Rh, and can change or remove the moments, and with them the order and any gap."]}}